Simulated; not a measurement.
{"formula": "CuAu7", "space_group": "Fm-3m", "property": "orbital make-up of the electronic states", "method": {"name": "r²SCAN, with Löwdin's projections of the states", "program": "our DFT code", "known_error": "In our tests on 61 crystals, our DFT code and VASP agreed within 0.05 eV on a centre and 1 point on a share nine times in ten, but another choice of orbitals often changes a share by 10 to 60% of itself, and typically moves a centre by 0.1 eV, or by 0.3 for an early metal's d and 0.7 for a metal's p."}, "notes": ["Our DFT code projects the states on free atoms' orbitals, made orthogonal by Löwdin's method, and our own script averages over energy, so counts and shares are approximate.", "A shell's centre is the mean energy of the middle 80% of its filled states, over all its element's atoms, and its marks are the means around their 10% and 90% points. Its count includes its share of the bonds, so a formally empty shell has one too.", "Energies are from the Fermi level, and states are counted down to −12 eV. A shell may have gaps between its marks, so its centre is a mean and needn't be a level. Weight in a distant band can pull a mark far out, and the centre too.", "Densities of states are of both spins, and are converged to about 5%, except beside narrow peaks and in dips. Those at the Fermi level are averaged over about 0.1 eV, so beside a steep edge they take in its tail.", "These states are calculated without spin–orbit coupling, which would split Au 5d."], "caution": "Some of these results are doubtful; see the notes after them.", "structure": {"cell": {"a": 8.146}, "sites": [["Cu", "4a", 0, 0, 0], ["Au", "4b", 0.5, 0.5, 0.5], ["Au", "24d", 0, 0.25, 0.25]], "relaxed_in": "r²SCAN", "starting_structure": "a calculated one from the Alexandria database"}, "values": {"filled_shells": {"Cu 3d": {"electrons_per_atom": 9.8, "centre_eV": -2.22, "lower_mark_eV": -3.8, "upper_mark_eV": -1.7}, "Au 5d": {"electrons_per_atom": 9.8, "centre_eV": -4.43, "lower_mark_eV": -6.5, "upper_mark_eV": -2.3}}, "states_at_the_fermi_level_per_eV_per_atom": 0.26, "mean_states_per_eV_per_atom_in_ranges_from_the_fermi_level": {"−1.5 to 0 eV": 0.28, "−0.3 to 0 eV": 0.26, "0 to 0.3 eV": 0.28, "0 to 1.5 eV": 0.27}, "shares_at_the_fermi_level_percent": {"Au 5d": 29, "Cu 3d": 3, "the rest": 68}, "states_at_the_fermi_level_per_eV_per_atom_of_its_element": {"Cu 3d": 0.065, "Au 5d": 0.087}}, "ground_state": {"method": "r²SCAN", "program": "our DFT code", "energy_above_hull_meV_per_atom": 22, "magnetic_order": "none"}, "notes_on_the_results": {"notes": ["Within 1.5 eV of the Fermi level the density of states, per eV and atom and averaged over about 0.1 eV, is highest (0.31) at −1.35 eV. Within 1.5 eV of the Fermi level it is lowest (0.22) at +1.05 eV.", "The rest of the states lies in shells that aren't named, such as most elements' outer s, or in no orbital, as between the atoms. At the Fermi level it is so large that the named shells are a poor description. Most metals' empty p shells aren't projected on, so their neighbours' counts and shares take in part of that weight."]}, "run_times": {"this_property": ["Our DFT code, r²SCAN single point with density of states (8 atoms, 8×8×8 k-mesh, 14×14×14 k-mesh for the density of states): 27 s on 4 vCPUs (AMD EPYC)."]}}